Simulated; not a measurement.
{"formula": "ZnGa14Sn", "space_group": "P4/mmm", "property": "Bader charges", "method": {"name": "r²SCAN, with Bader's analysis of the density", "program": "our DFT code", "known_error": "In our tests on over 100 crystals, our DFT code's and VASP's mean charges of an element differed by 0.01 e in the median, and by about 0.3 e at most, in perchlorates, where our DFT code's match a calculation with all the electrons."}, "notes": ["A Bader charge is not an oxidation state: in a salt it's usually smaller, and in an alloy it also counts how the atoms share the space.", "Our own script averages the atoms' charges, and gives any maximum of the density on a bond between two like atoms of a non-metal or metalloid to those atoms.", "Electrons between the atoms, as in an electride, count as an atom's unless the density has a maximum there.", "The values leave out spin–orbit coupling.", "The remaining notes are on the crystal's structure and ground state.", "r²SCAN puts grey tin, the reference for Sn, about 0.1 eV per atom too far below white tin, the metal (against the real difference in Mehl et al., arXiv:2010.07168). So a metal's formation energy can be about 0.1 eV too high for each Sn atom, as our fit to measured intermetallics also finds, with a wide scatter. That changes its energy above the hull only where elemental Sn is a competing phase."], "structure": {"cell": {"a": 5.773, "c": 8.82}, "sites": [["Zn", "1a", 0, 0, 0], ["Ga", "1b", 0, 0, 0.5], ["Ga", "1d", 0.5, 0.5, 0.5], ["Ga", "2e", 0, 0.5, 0.5], ["Ga", "2f", 0, 0.5, 0], ["Ga", "8r", 0.2438, 0.2438, 0.2552], ["Sn", "1c", 0.5, 0.5, 0]], "relaxed_in": "r²SCAN", "starting_structure": "a calculated one from the Alexandria database"}, "values": {"mean_charges_e": {"Zn": 0.09, "Ga": -0.01, "Sn": 0.06}, "mean_basin_volumes_Å3": {"Zn": 16.6, "Ga": 18.2, "Sn": 22.3}}, "ground_state": {"method": "r²SCAN", "program": "our DFT code", "energy_above_hull_meV_per_atom": 164, "magnetic_order": "none"}, "run_times": {"this_property": ["Our DFT code, r²SCAN single point with Bader charges (16 atoms, 720 k-points): 29 s on 16 vCPUs (Intel Xeon)."]}}